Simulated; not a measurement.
{"formula": "Zr3RhIr2Zn3", "space_group": "P-62m", "property": "orbital make-up of the electronic states", "method": {"name": "r²SCAN, with Löwdin's projections of the states", "program": "our DFT code", "known_error": "In our tests on 61 crystals, our DFT code and VASP agreed within 0.05 eV on a centre and 1 point on a share nine times in ten, but another choice of orbitals often changes a share by 10 to 60% of itself, and typically moves a centre by 0.1 eV, or by 0.3 for an early metal's d and 0.7 for a metal's p."}, "notes": ["Our DFT code projects the states on free atoms' orbitals, made orthogonal by Löwdin's method, and our own script averages over energy, so counts and shares are approximate.", "A shell's centre is the mean energy of the middle 80% of its filled states, over all its element's atoms, and its marks are the means around their 10% and 90% points. Its count includes its share of the bonds, so a formally empty shell has one too.", "In our tests against measurement (in arXiv:1505.05245 and arXiv:2007.11150), r²SCAN put the d states of Zn and Cd 1.6 to 3.2 eV too high.", "Energies are from the Fermi level, and states are counted down to −12 eV, or −17 for Zr 4d and Zn 3d. A shell may have gaps between its marks, so its centre is a mean and needn't be a level. Weight in a distant band can pull a mark far out, and the centre too.", "Densities of states are of both spins, and are converged to about 5%, except beside narrow peaks and in dips. Those at the Fermi level are averaged over about 0.1 eV, so beside a steep edge they take in its tail.", "The rest of the states lies in shells that aren't named, such as most elements' outer s, or in no orbital, as between the atoms. Most metals' empty p shells aren't projected on, so their neighbours' counts and shares take in part of that weight.", "These states are calculated without spin–orbit coupling, which would split Ir 5d."], "structure": {"cell": {"a": 7.351, "c": 3.218}, "sites": [["Zr", "3f", 0.389, 0, 0], ["Rh", "1a", 0, 0, 0], ["Ir", "2d", "1/3", "2/3", 0.5], ["Zn", "3g", 0.7246, 0, 0.5]], "relaxed_in": "r²SCAN", "starting_structure": "a calculated one from the Open Quantum Materials Database"}, "values": {"filled_shells": {"Zr 4d": {"electrons_per_atom": 3.2, "centre_eV": -2.61, "lower_mark_eV": -5.5, "upper_mark_eV": -0.3}, "Rh 4d": {"electrons_per_atom": 8.6, "centre_eV": -2.54, "lower_mark_eV": -4.5, "upper_mark_eV": -1.4}, "Ir 5d": {"electrons_per_atom": 8.1, "centre_eV": -3.11, "lower_mark_eV": -4.7, "upper_mark_eV": -1.8}, "Zn 3d": {"electrons_per_atom": 9.9, "centre_eV": -7.25, "lower_mark_eV": -7.4, "upper_mark_eV": -6.9}}, "states_at_the_fermi_level_per_eV_per_atom": 0.84, "mean_states_per_eV_per_atom_in_ranges_from_the_fermi_level": {"−1.5 to 0 eV": 0.48, "−0.3 to 0 eV": 0.67, "0 to 0.3 eV": 0.64, "0 to 1.5 eV": 0.54}, "shares_at_the_fermi_level_percent": {"Zr 4d": 48, "Ir 5d": 13, "Rh 4d": 7, "Zn 3d": 1, "the rest": 31}, "states_at_the_fermi_level_per_eV_per_atom_of_its_element": {"Zr 4d": 1.22, "Rh 4d": 0.54, "Ir 5d": 0.49, "Zn 3d": 0.017}}, "ground_state": {"method": "r²SCAN", "program": "our DFT code", "energy_above_hull_meV_per_atom": 63, "magnetic_order": "none"}, "notes_on_the_results": {"notes": ["Within 1.5 eV of the Fermi level the density of states, per eV and atom and averaged over about 0.1 eV, is highest (0.87) at −0.05 eV. It stays above half of that from −0.62 to +0.58 eV. Within 1.5 eV of the Fermi level it is lowest (0.28) at −0.80 eV."]}, "run_times": {"this_property": ["Our DFT code, r²SCAN single point with density of states (9 atoms, 396 k-points, 2,420-point k-mesh for the density of states): 25 s on 16 vCPUs (AMD EPYC)."]}}